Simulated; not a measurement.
{"formula": "Ir3B2", "space_group": "Fdd2", "property": "orbital make-up of the electronic states", "method": {"name": "r²SCAN, with Löwdin's projections of the states", "program": "our DFT code", "known_error": "In our tests on 61 crystals, our DFT code and VASP agreed within 0.05 eV on a centre and 1 point on a share nine times in ten, but another choice of orbitals often changes a share by 10 to 60% of itself, and typically moves a centre by 0.1 eV, or by 0.3 for an early metal's d and 0.7 for a metal's p."}, "notes": ["Our DFT code projects the states on free atoms' orbitals, made orthogonal by Löwdin's method, and our own script averages over energy, so counts and shares are approximate.", "A shell's centre is the mean energy of the middle 80% of its filled states, over all its element's atoms, and its marks are the means around their 10% and 90% points. Its count includes its share of the bonds, so a formally empty shell has one too.", "Energies are from the Fermi level, and states are counted down to −12 eV, or −17 for B 2p. A shell may have gaps between its marks, so its centre is a mean and needn't be a level. Weight in a distant band can pull a mark far out, and the centre too.", "Densities of states are of both spins, and are converged to about 5%, except beside narrow peaks and in dips. Those at the Fermi level are averaged over about 0.1 eV, so beside a steep edge they take in its tail.", "The rest of the states lies in shells that aren't named, such as most elements' outer s, or in no orbital, as between the atoms. Most metals' empty p shells aren't projected on, so their neighbours' counts and shares take in part of that weight.", "These states are calculated without spin–orbit coupling, which would split Ir 5d."], "caution": "The crystal's structure or ground state is in some doubt; see the notes after the results.", "values": {"filled_shells": {"Ir 5d": {"electrons_per_atom": 7.8, "centre_eV": -3.64, "lower_mark_eV": -7.2, "upper_mark_eV": -0.8}, "B 2p": {"electrons_per_atom": 2.5, "centre_eV": -5.27, "lower_mark_eV": -7.9, "upper_mark_eV": -2.0}}, "states_at_the_fermi_level_per_eV_per_atom": 0.57, "mean_states_per_eV_per_atom_in_ranges_from_the_fermi_level": {"−1.5 to 0 eV": 0.66, "−0.3 to 0 eV": 0.59, "0 to 0.3 eV": 0.45, "0 to 1.5 eV": 0.33}, "shares_at_the_fermi_level_percent": {"Ir 5d": 85, "B 2p": 7, "the rest": 8}, "states_at_the_fermi_level_per_eV_per_atom_of_its_element": {"Ir 5d": 0.81, "B 2p": 0.1}}, "structure": {"cell": {"a": 10.112, "b": 12.085, "c": 3.888}, "sites": [["Ir", "8a", 0, 0, 0], ["Ir", "16b", 0.0063, 0.1674, 0.4934], ["B", "16b", 0.0852, 0.3304, 0.4964]], "relaxed_in": "r²SCAN", "starting_structure": "a calculated one from the Alexandria database"}, "ground_state": {"method": "r²SCAN", "program": "our DFT code", "energy_above_hull_meV_per_atom": 31, "magnetic_order": "none"}, "notes_on_the_results": {"notes": ["Within 1.5 eV of the Fermi level the density of states, per eV and atom and averaged over about 0.1 eV, is highest (0.80) at −0.55 eV. Within 1.5 eV of the Fermi level it is lowest (0.26) at +0.85 eV.", "The remaining notes are on the crystal's structure and ground state.", "Another structure of this formula, one built by analogy with a form of RhIr₅B₄, in space group Imma, lies 30 meV per atom below the crystal."]}, "run_times": {"this_property": ["Our DFT code, r²SCAN single point with density of states (10 atoms, 10×10×10 k-mesh, 19×19×19 k-mesh for the density of states): 47 s on 16 vCPUs (AMD EPYC)."]}}